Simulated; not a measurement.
{"formula": "RbLuZnO3", "space_group": "Cmcm", "property": "effective masses", "method": {"name": "r²SCAN without spin–orbit coupling or phonons, as the bare bands' conductivity masses, averaged over each edge's carriers at 300 K", "program": "The DFT code and BoltzTraP2 26.3.1", "known_error": "We have no test on bands as narrow as its holes', whose masses depend strongly on the functional, and whose real carriers often hop as small polarons, while in our tests the electrons' masses of 12 semiconductors were 8% off HSE06's."}, "notes": ["A carrier's mass is the harmonic mean over directions.", "The distance to the next band is the least at one k-point, among the states within 0.1 eV of the edge.", "r²SCAN puts lutetium's filled 4f level too high, so it may form the valence top here or mix into it, where a real crystal's doesn't.", "Coordinates of k are in the reciprocal axes of the conventional cell.", "The remaining notes are on the crystal's structure and ground state.", "The gap in r²SCAN is typically 20 to 30% too narrow, by our tests."], "caution": "Some of these results are doubtful; see the notes after them.", "structure": {"cell": {"a": 3.461, "b": 12.807, "c": 8.915}, "sites": [["Rb", "4c", 0, 0.2804, 0.25], ["Lu", "4a", 0, 0, 0], ["Zn", "4c", 0, 0.5573, 0.25], ["O", "4c", 0, 0.9681, 0.25], ["O", "8f", 0, 0.3929, 0.5502]], "relaxed_in": "r²SCAN", "starting_structure": "a calculated one from the Open Quantum Materials Database"}, "values": {"electron_mass_mₑ": 0.39, "electron_masses_by_direction_mₑ": {"along c": 0.36, "along a": 0.38, "along b": 0.43}, "electron_density_of_states_mass_mₑ": 0.38, "effective_density_of_conduction_states_at_300_K_per_cm3": 6e+18, "conduction_bottom_at": "Γ", "distance_to_the_next_conduction_band_eV": 1.95, "hole_mass_mₑ": 5.3, "hole_masses_by_direction_mₑ": {"along b": 4.6, "along a": 5.0, "along c": 7.0}, "hole_density_of_states_mass_mₑ": 13, "effective_density_of_valence_states_at_300_K_per_cm3": 1.1e+21, "valence_top_at": "near k = (0.13, 0, 0.33)", "distance_to_the_next_valence_band_eV": 0.0}, "ground_state": {"method": "r²SCAN", "program": "dft", "energy_above_hull_meV_per_atom": 63, "magnetic_order": "none"}, "notes_on_the_results": {"notes": ["With spin–orbit coupling the valence top is at Γ, so the holes' masses may differ from these."]}, "run_times": {"this_property": ["r²SCAN single point with band energies, 3 runs (12 atoms, 81 k-points): from 11 s (bands at 1 k-point) to 24 s (bands at 66 k-points) on 4 vCPUs (Intel Xeon), summing to 50 s.", "r²SCAN single point with band energies, 4 runs (12 atoms, 81 k-points): from 16 s to 21 s (both of those: bands at 320 k-points) on 16 vCPUs (Intel Xeon), summing to 74 s.", "BoltzTraP2, band interpolation and Boltzmann transport (12 atoms, 7 bands, 595 irreducible k-points): 32 s on 4 vCPUs (AMD EPYC).", "Together these used 25 vCPU-minutes."]}}